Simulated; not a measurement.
{"formula": "Hf2Pt9Al", "space_group": "P4/mmm", "property": "plasma frequency and Fermi velocity", "method": {"name": "r²SCAN", "program": "The DFT code and BoltzTraP2 26.3.1", "known_error": "In our tests on 28 metals, its plasma frequencies missed the measured ones by 13% in the median and were mostly too high, most of all in the magnets Fe and FeSn, at 1.7 and 2.6 times the measured."}, "notes": ["BoltzTraP2 interpolated the bands from 1800 irreducible k-points. The sums over the Fermi surface are at 300 K, without spin–orbit coupling. The plasma frequency is Drude's, unscreened. All electrons are taken to have one mean free path λ, which isn't calculated. Correlations that make electrons heavier are left out."], "values": {"plasma_frequency_eV": 2.8, "rms_fermi_velocity_1e5_m_per_s": 3.81, "resistivity_times_mean_free_path_1e-16_ohm_m2": 27.0, "lowest_plasma_frequency_eV": 2.41, "highest_plasma_frequency_eV": 2.98, "resistivity_times_mean_free_path_along_best_axis_1e-16_ohm_m2": 24.3, "resistivity_times_mean_free_path_along_worst_axis_1e-16_ohm_m2": 34.6}, "structure": {"cell": {"a": 3.976, "c": 11.87}, "sites": [["Hf", "2g", 0, 0, 0.3285], ["Pt", "1c", 0.5, 0.5, 0], ["Pt", "2e", 0, 0.5, 0.5], ["Pt", "2h", 0.5, 0.5, 0.3309], ["Pt", "4i", 0, 0.5, 0.1619], ["Al", "1a", 0, 0, 0]], "relaxed_in": "r²SCAN", "starting_structure": "a calculated one from the Alexandria database"}, "ground_state": {"method": "r²SCAN", "program": "dft", "energy_above_hull_meV_per_atom": 0, "magnetic_order": "none"}, "notes_on_the_results": {"notes": ["The plasma frequency is 2.98 eV in the ab plane and 2.41 along c, with a root mean square of 2.80. On their own k-mesh, these sums have 0.32 states per eV and atom at the Fermi level.", "The resistivity times λ is 24.3 × 10⁻¹⁶ Ω m² in the ab plane and 34.6 along c, with a harmonic mean of 27.0."]}, "run_times": {"this_property": ["r²SCAN single point with band energies (12 atoms, 256 k-points, bands at 56 k-points): 20 s on 4 vCPUs (Intel Xeon).", "r²SCAN single point with band energies, 9 runs (12 atoms, 256 k-points): from 7 s (bands at 126 k-points) to 29 s (bands at 900 k-points) on 16 vCPUs (AMD EPYC), summing to 2.9 min.", "BoltzTraP2, band interpolation and Boltzmann transport, 5 runs (12 atoms, 9 bands): from 3 s (56 irreducible k-points) to 24 s (1,800 irreducible k-points) on 4 vCPUs (Intel Xeon), summing to 43 s.", "Together these used 50 vCPU-minutes."]}}